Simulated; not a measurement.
{"formula": "SrO", "space_group": "Fm-3m", "property": "the elastic constants, and the bulk, shear and Young's moduli", "method": {"name": "small strains, starting from the crystal as relaxed in PBE", "program": "our DFT code", "run_in": "PBE", "as_run": ["Our DFT code strained the relaxed crystal, in PBE."], "in_general": "The cell is strained slightly along each independent direction, its atoms are relaxed, and the elastic constants are read from the stresses, in the ground state's own method and magnetic order. The moduli are Hill's means for a dense polycrystal at 0 K. They say how a perfect crystal gives at first, and nothing of when it yields or breaks. Our DFT code, VASP or ABINIT gives the forces and stresses, and our own scripts fit the constants to them. Outside our DFT code they also relax the atoms, and they correct VASP's stress for its cutoff."}, "notes": ["Our DFT code strained the relaxed crystal, in PBE."], "values": {"bulk_modulus_in_GPa": 85, "shear_modulus_in_GPa": 55, "Young's_modulus_in_GPa": 136}, "structure": {"cell": {"a": 5.195}, "sites": [["Sr", "4a", 0, 0, 0], ["O", "4b", 0.5, 0.5, 0.5]], "relaxed_in": "PBE", "starting_structure": "a measured one from the Crystallography Open Database"}, "notes_on_the_results": {"notes": ["Elastic constants in GPa (atoms relaxed under strains of about 1%): C₁₁ = 160, C₁₂ = 46.9, C₄₄ = 54.4.", "A polycrystal, by Hill's mean: bulk modulus 84.7 GPa, shear modulus 55.3 GPa, Young's modulus 136 GPa, Poisson's ratio 0.23."]}, "run_times": {"this_calculation": ["Our DFT code, PBE relaxation in a fixed cell for the elastic constants, 2 runs (2 atoms, 8×8×8 k-mesh, 1 step): 1 s each on 4 vCPUs (Intel Xeon)."]}}